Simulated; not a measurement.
{"formula": "Sr2Pd3CuSi2", "space_group": "P3m1", "property": "orbital make-up of the electronic states", "method": {"name": "r²SCAN, with Löwdin's projections of the states", "program": "our DFT code", "known_error": "In our tests on 61 crystals, our DFT code and VASP agreed within 0.05 eV on a centre and 1 point on a share nine times in ten, but another choice of orbitals often changes a share by 10 to 60% of itself, and typically moves a centre by 0.1 eV, or by 0.3 for an early metal's d and 0.7 for a metal's p."}, "notes": ["Our DFT code projects the states on free atoms' orbitals, made orthogonal by Löwdin's method, and our own script averages over energy, so counts and shares are approximate.", "A shell's centre is the mean energy of the middle 80% of its filled states, over all its element's atoms, and its marks are the means around their 10% and 90% points. Its count includes its share of the bonds, so a formally empty shell has one too.", "Energies are from the Fermi level, and states are counted down to −12 eV, or −17 for Si 3p. A shell may have gaps between its marks, so its centre is a mean and needn't be a level. Weight in a distant band can pull a mark far out, and the centre too.", "Densities of states are of both spins, and are converged to about 5%, except beside narrow peaks and in dips. Those at the Fermi level are averaged over about 0.1 eV, so beside a steep edge they take in its tail.", "The rest of the states lies in shells that aren't named, such as most elements' outer s, or in no orbital, as between the atoms. Most metals' empty p shells aren't projected on, so their neighbours' counts and shares take in part of that weight.", "The empty d shell of Sr is projected on for the shares, and not for the counts.", "The d shell of Sr is wide enough to take in part of the neighbours' states, so its weight at the Fermi level can be too high."], "structure": {"cell": {"a": 4.252, "c": 10.639}, "sites": [["Sr", "1a", 0, 0, 0], ["Sr", "1b", "1/3", "2/3", 0.4977], ["Pd", "1a", 0, 0, 0.2971], ["Pd", "1a", 0, 0, 0.7123], ["Pd", "1b", "1/3", "2/3", 0.1964], ["Cu", "1b", "1/3", "2/3", 0.7846], ["Si", "1c", "2/3", "1/3", 0.2466], ["Si", "1c", "2/3", "1/3", 0.7435]], "relaxed_in": "r²SCAN", "starting_structure": "a calculated one from the Open Quantum Materials Database"}, "values": {"filled_shells": {"Pd 4d": {"electrons_per_atom": 9.4, "centre_eV": -3.52, "lower_mark_eV": -5.3, "upper_mark_eV": -2.0}, "Cu 3d": {"electrons_per_atom": 9.8, "centre_eV": -3.23, "lower_mark_eV": -4.5, "upper_mark_eV": -2.3}, "Si 3p": {"electrons_per_atom": 3.3, "centre_eV": -3.15, "lower_mark_eV": -5.7, "upper_mark_eV": -0.4}}, "states_at_the_fermi_level_per_eV_per_atom": 0.46, "mean_states_per_eV_per_atom_in_ranges_from_the_fermi_level": {"−1.5 to 0 eV": 0.42, "−0.3 to 0 eV": 0.49, "0 to 0.3 eV": 0.42, "0 to 1.5 eV": 0.44}, "shares_at_the_fermi_level_percent": {"Si 3p": 38, "Pd 4d": 21, "Sr 4d": 20, "Cu 3d": 4, "the rest": 17}, "states_at_the_fermi_level_per_eV_per_atom_of_its_element": {"Sr 4d": 0.36, "Pd 4d": 0.26, "Cu 3d": 0.14, "Si 3p": 0.69}}, "ground_state": {"method": "r²SCAN", "program": "our DFT code", "energy_above_hull_meV_per_atom": 61, "magnetic_order": "none"}, "notes_on_the_results": {"notes": ["Within 1.5 eV of the Fermi level the density of states, per eV and atom and averaged over about 0.1 eV, is highest (0.59) at +1.35 eV. Within 1.5 eV of the Fermi level it is lowest (0.32) at −1.25 eV."]}, "run_times": {"this_property": ["Our DFT code, r²SCAN single point with density of states, 2 runs (8 atoms, 400 k-points, 2,268-point k-mesh for the density of states): 28 to 29 s each on 16 vCPUs (AMD EPYC).", "Of these, the runs added for the analysis of the shells (methods run: r²SCAN) used 7.7 vCPU-minutes.", "Of these, the runs added for the analysis of the Fermi level (methods run: r²SCAN) used 7.5 vCPU-minutes.", "A calculation may also rest on runs that weren't added for it."]}}